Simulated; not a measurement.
{"formula": "Cs2SrMnBr6", "space_group": "P-3m1", "property": "relaxed structure and formation energy", "method": {"name": "r²SCAN+U+rVV10 (U = 1.7 eV on Mn)", "program": "dft", "known_error": "On oxides and halides with a U in our tests, it missed measured formation enthalpies by 0.03 eV per atom and volumes by 2% on average. Its competing phases and elements may have used any of our builds. Put on one zero, their energies agreed within 0.13 meV per atom in nine of ten, but about one magnetic run in fifty ended in another state."}, "notes": ["A learned potential took the relaxation's first steps, and DFT finished it. No distortion of lower symmetry was looked for, except any that an order of spins or orbitals brings, so the crystal may be unstable against one.", "The hull is built from a list of measured and predicted phases of these elements, in the same method. Most of those were relaxed by a learned potential and then loosely by DFT, which in a few left the potential's cell as it was.", "The energies of the metals with a U, and of O₂, F₂ and Cl₂, each have a shift that is fitted to measured formation enthalpies.", "The formation energy is relative to bcc Cs, fcc Sr (ferromagnetic in r²SCAN+rVV10, unlike the real metal; the moments lower that metal by about 8 meV per Sr atom), Mn's fitted energy and solid Br₂.", "Our list of phases has no other structure of this formula, so none was compared.", "Its gap is called direct or indirect in the zone of the magnetic cell, which is twice as large as the crystal's primitive cell and folds its bands.", "In our tests on five chlorides and bromides, the gap in r²SCAN with a U was up to 1.5 eV too narrow.", "r²SCAN+U+rVV10 can choose the wrong magnetic order, or give one to a crystal that really has none."], "values": {"formation_energy_eV_per_atom": -1.928, "energy_above_hull_meV_per_atom": 45, "band_gap_eV": 3.95, "gap_is_direct": false, "least_direct_gap_eV": 3.97, "density_g_per_cm3": 4.04, "volume_Å3_per_atom": 36.52, "magnetic_order": "antiferromagnetic", "kind_of_order_is_decided_in_this_method": true, "net_moment_μB_per_formula_unit": 0.0, "dimensions_of_bonding": 3, "is_polar": false, "nearest_neighbours_Å": {"Mn–Br": 2.72, "Sr–Br": 2.99, "Cs–Br": 3.76}, "neighbours": {"Cs": "9 Br (3 at 3.76 and 6 at 3.85 Å)", "Sr": "6 Br at 2.99 Å [SrBr₆ octahedron, angles 80 to 100°]", "Mn": "6 Br at 2.72 Å [MnBr₆ octahedron]", "Br": "1 Mn at 2.72 Å, 1 Sr at 2.99 Å and 3 Cs (1 at 3.76 and 2 at 3.85 Å)"}, "shortest_distances_of_other_pairs_Å": {"Sr–Mn": 3.56}, "lowest_mixture_of_other_formulas": [{"formula": "CsMnBr3", "space_group": "P6_3/mmc", "share_of_atoms": 0.5, "formation_energy_eV_per_atom": -1.643, "structure_is_from": "the Materials Project"}, {"formula": "CsSr2Br5", "space_group": "P2_1/c", "share_of_atoms": 0.4, "formation_energy_eV_per_atom": -2.363, "structure_is_by_analogy": true}, {"formula": "CsBr", "space_group": "Pm-3m", "share_of_atoms": 0.1, "formation_energy_eV_per_atom": -2.06, "structure_is_from": "the Materials Project"}], "energy_above_that_mixture_meV_per_atom": 45}, "structure": {"cell": {"a": 7.696, "c": 7.119}, "sites": [["Cs", "2d", "1/3", "2/3", 0.2945], ["Sr", "1a", 0, 0, 0], ["Mn", "1b", 0, 0, 0.5], ["Br", "6i", 0.1668, 0.8332, 0.7202]], "relaxed_in": "r²SCAN+U+rVV10 (U = 1.7 eV on Mn)", "before_relaxation": {"source": "a calculated one from the Alexandria database", "space_group": "P-3m1", "cell": {"a": 7.976, "c": 7.341}, "sites": [["Cs", "2d", "1/3", "2/3", 0.3192], ["Sr", "1a", 0, 0, 0], ["Mn", "1b", 0, 0, 0.5], ["Br", "6i", 0.1604, 0.8396, 0.7178]]}}, "notes_on_the_results": {"notes": ["Through its 6 Br, Sr shares faces with 2 Mn. Through its 6 Br, Mn shares faces with 2 Sr. That count leaves out Cs.", "The spins lie 7.1 Å or more apart and hardly couple, so they would be paramagnetic at all but the lowest temperatures.", "Occupations of the d shells' natural orbitals, out of 1 for each spin, with U = 1.7 eV on Mn: Mn, majority 1.00 × 5 and minority 0.10 × 2, 0.02 × 3."]}, "run_times": {"relaxation_and_ground_state": ["The learned potential PET-OMat, first guess at the structure, which DFT may not use (10 atoms): 8 s on 4 vCPUs (Intel Xeon).", "r²SCAN+U+rVV10 single point, 5 runs (spin-polarised): from 9 s (10 atoms, 18 k-points, light settings) to 17 s (10 atoms, 36 k-points) on 4 vCPUs (Intel Xeon), summing to 61 s.", "r²SCAN+U+rVV10 single point, 2 runs (20 atoms, spin-polarised, light settings): 8 s (24 k-points) and 8 s (18 k-points) on 16 vCPUs (Intel Xeon).", "r²SCAN+U+rVV10 relaxation, 4 runs (spin-polarised): from 10 s (10 atoms, 144 k-points, 2 steps) to 68 s (20 atoms, 72 k-points, 2 steps) on 16 vCPUs (Intel Xeon), summing to 1.8 min.", "r²SCAN+U+rVV10 single point with band energies, 2 runs (20 atoms, 72 k-points, spin-polarised): 41 s (bands at 47 k-points) and 43 s (bands at 21 k-points) on 16 vCPUs (Intel Xeon).", "Together these used 60 vCPU-minutes."]}}